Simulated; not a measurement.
{"what": "Modifying a surface, as before an etch: added HF, on hydroxylated rutile SnO₂(110), with 4.7 terminal OH and 4.7 bridging OH per nm²", "coverage": "1 HF molecule in the cell, which is 0.8 per nm², or 1/6 for each (1×1) cell of the unreconstructed face", "series": "The coverage changes, through 1, 2, 4, 6 and 8 in the cell.", "method": "Plane-wave PAW DFT in our DFT code, with a smooth cutoff centred on 570 eV, a Γ-centred 2×2 mesh, a dipole correction, and Gaussian smearing of 0.02 eV, extrapolated to zero. Slabs and gases were relaxed in r²SCAN+rVV10. RPBE, rev-vdW-DF2 and HSE06 are single points on the r²SCAN+rVV10 structures and lattice, and of those only rev-vdW-DF2 has dispersion. The cell keeps the untreated lattice, so a modified layer can be strained. Energies have no zero-point, thermal or spin–orbit terms, and none is a barrier. Each slab's energy had a search for lower electronic states, spin-polarised ones included (a lighter one in HSE06). Each gas is the lowest of a few shapes, in each functional's own lowest spin, which needn't be the measured ground state.", "starting_surface": "Sn₄₈H₂₄O₁₀₈, over 128.8 Å². The slab was cut from the bulk crystal, with 4 trilayers, of which the lowest 2 are held. Water was split on it, at places that were sought with the learned potential PET-MAD and ranked in r²SCAN+rVV10. Its back has the same ending, which is held too. Binding on this face changes with the number of layers. On the bare slab, split water is bound about 0.1 eV (6%) more weakly than with five or six.", "search": "Basin hopping with short anneals, on the learned potentials PET-MAD-XS and PET-MAD-S (1.6), which have no spin, tried 4,086 structures, with the added atoms on the surface, in its bonds and beneath it. The lowest structures with other added elements were also tried here, first on a learned potential. The surface's own atoms could move, but none was added or lost. A structure didn't count if a molecule had come off (but for a hydride that hydrogen bonds hold), if two like added atoms had bonded, if one lay among the held atoms, or if it stood over 6 Å above the starting top. DFT calculated 16 of them and relaxed 15, with PET-MAD-S choosing the optimiser's steps. The lowest in this cell needn't be the real surface's form, nor one that it can reach.", "known_errors": "This surface's values haven't been checked against measurements. On elemental metals, r²SCAN+rVV10 overbound 14 measured adatoms by a mean 12% of their bonds (0.41 eV), and RPBE erred by 5%. Against nine measured enthalpies of reactions among main-group gases, the bare electronic energies were off by a mean 2% (0.16 eV) in r²SCAN+rVV10, 8% in RPBE, 5% in rev-vdW-DF2 and 2% in HSE06. Against four of tungsten's fluorides, which also lack spin–orbit coupling, r²SCAN+rVV10 overbound by a mean 7% (0.9 eV). Removal energies haven't been checked against measurements, and aren't etch rates. They can jump by several eV between coverages, with how well the hole heals. Of about 1,600 whose remaining atoms another calculation also reached, a fifth were over 10% lower with the rest in its lowest known form. RPBE's removal energies can be far below the others'. In one test each on Si, TiN and HfO₂, relaxing the slabs in RPBE at its own volume raised them by 1, 5 and 19% (up to 0.65 eV), which closed under a fifth of that difference. A second search, twice as hard and from another seed, ended over 0.05 eV a cell above or below the first in 3 of 78 plain overlayers, and in 33 of 76 rebuilt layers. Those 33 differed by a median 3% of the mean reaction energy (0.04 eV), and four by over 10%. On the same structures and one k-point, VASP differed from our DFT code by a mean 0.7% in both 173 reaction energies (0.01 eV) and 100 removal energies (0.03 eV).", "lowest_structure_in_r²SCAN+rVV10": "The added atoms lie on the surface, and break none of its back bonds. Still whole: 0 of the 1 HF. Formed, and still on the surface: 1 H₂O.", "reaction_energies_eV (negative is downhill)": [{"reaction": "HF(g) → HF(surface, split or whole)", "mean_from_the_starting_surface": {"r²SCAN+rVV10": -0.94, "RPBE": -0.58, "rev-vdW-DF2": -0.79, "HSE06": -0.8}, "methods_on_its_sign": "they agree"}], "taking_off_an_atom": {"about": "The energy to take one atom of the surface into the gas, alone or with ligands from within 5 Å. PET-MAD-S ranked up to 12 unlike atoms that have enough within that reach, mostly with only their own and the nearest others, and DFT relaxed what the easiest of those left behind. That had no further search, so each value is an upper bound on its reaction's energy in this cell. A lone atom was taken from a modified site. Bonds and moves are net changes, since a like atom can drop into the hole. Only these products were tried.", "from_this_surface": [{"leaves_as": "H₂O(g)", "its_unpaired_electrons_in_r²SCAN+rVV10": 0, "energy_eV": {"r²SCAN+rVV10": 0.71, "RPBE": 0.27, "rev-vdW-DF2": 0.59, "HSE06": 0.54}, "methods_on_the_sign": "they agree", "its_ligands": "It had 2 of its 2 ligands already.", "atoms_tried": 12, "largest_move_of_the_rest_Å": 0.68}]}, "the_modified_layer": {"about": "All in r²SCAN+rVV10, as means over each group. For the surface's own atoms, two numbers are the values before and after the modification. Bonds are judged by distance. A back bond joins two of the starting surface's atoms, other than H and terminal groups, and counts as broken once it's 25% longer or another atom has gone into it. ICOHP (more negative for a stronger covalent bond, and not a bond energy) and the bond order ICOBI come from our DFT code's own, still provisional projection, and compare only between bonds of the same elements. Bader's charges are left out where their basins are in doubt. Löwdin's depend on the projection, and show only trends.", "added_atoms": [{"atoms": "1 F, bonded to 1 Sn", "height_over_those_Å": 1.97, "Bader_charge_e": -0.77, "Löwdin_charge_e": -0.55, "F–Sn": {"length_Å": 1.979, "ICOHP_eV": -5.03, "ICOBI": 0.46}}, {"atoms": "1 H, bonded to 1 O", "height_over_those_Å": 0.05, "Bader_charge_e": 0.59, "Löwdin_charge_e": 0.42, "H–O": {"length_Å": 0.964, "ICOHP_eV": -9.23, "ICOBI": 0.81}}], "lowest_and_highest_added_atom_over_the_starting_top_Å": [-0.43, 0.99], "mean_distance_to_the_nearest_like_added_atom_Å": {"H": 11.71, "F": 11.71}, "the_surface's_atoms": [{"atoms": "1 O, bonded to 1 H of the added atoms", "rise_Å": 1.38, "Bader_charge_e": [-1.24, -1.2], "change_of_Löwdin_charge_e": 0.11}, {"atoms": "1 Sn, bonded to 1 F of the added atoms", "rise_Å": -0.01, "Bader_charge_e": [2.6, 2.65], "change_of_Löwdin_charge_e": 0.06, "back_bonds_an_atom": {"before": 5.0, "kept": 5.0}, "kept_back_bonds": {"to": "O", "length_Å": [2.078, 2.065], "ICOHP_eV": [-4.54, -4.68], "ICOBI": [0.476, 0.491]}}], "broken_back_bonds_in_the_cell": 0, "held_by_hydrogen_bonds_alone": {"H₂O": 1}}, "levels_eV": {"about": "The edges are the highest filled and lowest empty levels on the mesh, from the vacuum over the top face. The whole slab's are often states of its untreated back, so the upper half's take only levels with a third or more of their weight above about the starting slab's middle, and can jump by 1 eV or more as a level crosses that share. They are a thin slab's, which may be surface states, and aren't the bulk's ionisation energy or electron affinity.", "edges": {"r²SCAN+rVV10": {"before": {"whole_slab": [-7.49, -5.21], "upper_half": [-7.49, -5.21]}, "after": {"whole_slab": [-7.59, -5.3], "upper_half": [-7.59, -5.3]}}, "HSE06": {"before": {"whole_slab": [-8.39, -5.0], "upper_half": [-8.39, -5.0]}, "after": {"whole_slab": [-8.49, -5.11], "upper_half": [-8.49, -5.11]}}}, "rise_of_the_vacuum_level_over_the_held_atoms'_potential": {"r²SCAN+rVV10": 0.09, "RPBE": 0.09, "rev-vdW-DF2": 0.1, "HSE06": 0.1}}, "other_structures": {"others_that_r²SCAN+rVV10_relaxed_to_within_0.01_to_0.2_eV_a_cell": 4, "some_with_other_sites_or_bonds (which needn't be the next lowest)": [{"r²SCAN+rVV10_energy_above_this_one_eV_a_cell": 0.18, "added_atoms": "1 F bonded to 1 H; 1 H bonded to 1 F and 1 O. Broken bonds of the surface's own: 0."}, {"r²SCAN+rVV10_energy_above_this_one_eV_a_cell": 0.33, "added_atoms": "1 F bonded to 2 Sn; 1 H bonded to 1 O. Broken bonds of the surface's own: 2."}]}, "structure": {"about": "Relaxed in r²SCAN+rVV10, in Cartesian Å, and without its 126 deepest atoms.", "cell": [[11.709, 0.0, 0.0], [4.018, 10.997, 0.0], [0.0, 0.0, 34.0]], "added": ["H 6.02 10.78 17.89", "F 8.66 10.25 16.47"], "others": ["O 2.76 0.38 17.84", "H 7.49 10.80 17.49", "H 6.47 0.72 16.93", "H 2.53 6.28 16.91", "H 11.60 4.43 16.91", "H 8.94 2.60 16.88", "H 4.94 8.08 16.85", "H 2.70 1.36 16.65", "O 5.53 8.75 16.49", "O 6.92 1.44 16.46", "O 12.12 5.11 16.46", "O 9.48 3.28 16.45", "O 3.04 6.96 16.45", "H 5.84 2.83 16.23", "H 8.46 4.65 16.21", "H 11.08 6.50 16.21", "H 13.70 8.33 16.21", "H 4.59 10.11 16.18", "O 5.31 3.57 15.81", "O 4.08 10.89 15.80", "O 7.93 5.40 15.79", "O 10.56 7.24 15.79", "O 13.17 9.07 15.79", "O 2.57 1.88 15.78", "O 5.36 6.30 14.66", "O 7.97 8.12 14.64", "O 2.75 4.47 14.64", "O 9.21 0.80 14.63", "O 11.80 2.63 14.62", "O 10.63 9.96 14.59", "Sn 5.90 8.31 14.54", "Sn 12.37 4.63 14.51", "Sn 7.13 0.97 14.51", "Sn 9.74 2.81 14.50", "Sn 3.28 6.47 14.50", "Sn 8.56 10.10 14.50", "Sn 3.90 2.78 14.47", "Sn 1.28 0.96 14.45", "Sn 9.15 6.45 14.44", "Sn 6.52 4.62 14.44", "Sn 14.39 10.12 14.43", "Sn 11.78 8.28 14.43", "O 6.51 10.30 14.41", "O 5.05 1.09 14.34", "O 10.31 4.78 14.26", "O 12.93 6.61 14.26", "O 7.68 2.95 14.26", "O 3.84 8.45 14.25", "O 5.14 3.78 13.17", "O 2.54 1.95 13.17", "O 11.64 0.12 13.16", "O 7.77 5.63 13.16", "O 10.38 7.47 13.15", "O 13.02 9.29 13.15"]}, "run_times": ["r²SCAN+rVV10 relaxation of the starting surface in our DFT code, with other functionals' single points (180 atoms): 3,320 s on 16 vCPUs (Intel Xeon).", "r²SCAN+rVV10 relaxations of a gas in our DFT code, with other functionals' single points, 2 runs (2 to 3 atoms): 800 to 1,851 s each on 8 vCPUs (AMD EPYC).", "relaxations with the treatment undone, on the learned potential PET-MAD-S (1.6): 152 s on 16 vCPUs (Intel Xeon).", "HSE06 single points in our DFT code, from r²SCAN+rVV10's states, 2 runs (180 to 182 atoms): 2,795 to 4,855 s each on 32 vCPUs (AMD EPYC 9755).", "basin hopping on the learned potentials PET-MAD-XS and PET-MAD-S (1.6), 2 runs (182 atoms): 3,074 to 3,357 s each on 16 vCPUs (AMD EPYC, Intel Xeon).", "r²SCAN+rVV10 relaxations of a coverage's candidates in our DFT code, with other functionals' single points (182 atoms): 5,601 s on 16 vCPUs (Intel Xeon).", "relaxations with a learned potential, and not DFT (182 atoms): 1 s on one shared H100.", "r²SCAN+rVV10 relaxations of the surfaces that products leave behind, in our DFT code, with other functionals' single points (179 atoms): 966 s on 16 vCPUs (AMD EPYC)."]}